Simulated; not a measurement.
{"formula": "Li2Cu2Br5", "space_group": "P-1", "property": "refractive index and optical absorption", "method": {"name": "r²SCAN+rVV10 by independent particles, moved to HSE06's gap, without excitons, local fields, phonons or spin–orbit coupling", "program": "dft", "known_error": "We have no test on magnets, and in our tests on 54 other crystals with direct gaps over 1.2 eV, it missed the refractive index measured below the gap by 3% on average."}, "notes": ["The onsets share the error of HSE06's gap. We have no test on such magnets, and in our tests on 44 magnetic insulators of 3d metals HSE06 missed the measured gap by 0.7 eV on average.", "The remaining notes are on the crystal's structure and ground state.", "r²SCAN binds monovalent Cu in halides too weakly against divalent Cu and the metal, by 0.3 to 0.5 eV for each Cu atom in our tests against measurement. So it makes the real CuCl, CuBr and CuI unstable, and halides with less Cu too stable.", "A non-collinear magnetic order, of which none was calculated, may be lower.", "r²SCAN+rVV10 can choose the wrong magnetic order, or give one to a crystal that really has none."], "caution": "Some of these results are doubtful; see the notes after them.", "structure": {"cell": {"a": 3.905, "b": 6.661, "c": 9.451, "alpha": 65.96, "beta": 99.67, "gamma": 86.35}, "sites": [["Li", "2i", 0.0591, 0.9574, 0.745], ["Cu", "2i", 0.2982, 0.6369, 0.2284], ["Br", "1a", 0, 0, 0], ["Br", "2i", 0.1797, 0.5565, 0.8039], ["Br", "2i", 0.5235, 0.8079, 0.3949]], "relaxed_in": "r²SCAN+rVV10", "starting_structure": "a calculated one from the Alexandria database"}, "values": {"refractive_index_at_long_wavelengths": 2.71, "electronic_permittivity": 7.87, "refractive_index_at_589_nm": 1.24, "refractive_index_at_589_nm_by_polarisation": {"at 60° from b": 0.1, "at 13° from a": 1.74, "at 32° from b": 1.87}, "birefringence_at_long_wavelengths": 1.589, "birefringence_at_589_nm": 1.775, "abbe_number": null, "onset_of_direct_absorption_at_1_per_μm_eV": 0.75, "onset_above_band_gap_eV": 0.04, "onset_of_direct_absorption_at_10_per_μm_eV": 0.83, "direct_absorption_at_589_nm_per_μm": 9.8, "efficiency_of_an_ideal_solar_cell_0.5_μm_thick_by_direct_absorption_percent": 22.8}, "ground_state": {"method": "r²SCAN+rVV10", "program": "dft", "energy_above_hull_meV_per_atom": 71, "magnetic_order": "antiferromagnetic"}, "notes_on_the_results": {"notes": ["Every transition is moved up by 0.43 eV, which makes the least direct gap 0.75 eV, as in HSE06. The band gap in HSE06 is 0.71 eV, and without phonons nothing is absorbed between the two.", "The transition across r²SCAN+rVV10's least direct gap is weak: its Kane energy 2|p|²/m is 0.10 eV, as a mean over polarisations. No transition at that point up to 3.0 eV higher has a mean Kane energy of 1 eV. But absorption is strong just above that gap, so the transition across the least direct gap doesn't describe the edge.", "The polarisations' onsets lie close together: their spread, from where one reaches 1 per μm to where all do, is 0.08 eV.", "Up to 8 eV, the mean ε₂, smoothed by 0.1 eV, has peaks of 13 at 0.9 eV, 3.5 at 1.7 eV, 0.44 at 2.7 eV and 0.65 at 3.9 eV.", "Light of 589 nm lies above the direct gap, so the index there is the real part of a complex one, which we haven't tested and which can change fast with the wavelength. The mean index rises by 0.3357 from 656 to 486 nm, for an Abbe number of 0.7, which doesn't count, since the crystal absorbs at or near those wavelengths.", "The mean indices, the absorption, its onsets and the efficiency are from n and k averaged over the three principal polarisations, whose permittivities are the eigenvalues of the complex tensor. The electronic permittivity is the mean of those eigenvalues in the static limit, and so needn't be the mean index squared. At 589 nm the three polarisations have indices of 0.10, 1.80 and 1.82, and coefficients 4πk/λ of 22, 1.5 and 6.2 per μm. The principal polarisations aren't all linear here, so their indices differ from those of linear ones, which give the birefringence. Where the polarisations differ much, a real film or powder can be far from their mean, depending on its grains' size and orientation. For the first polarisation, ε₁ is negative, and a flat face would reflect 83% of the light, so the coefficient says how fast light dies away inside the crystal, and not how much of a beam is absorbed. Strong transitions at lower photon energies push at least one polarisation's ε₁ near or below zero there. Local fields and those transitions' lifetimes would move and weaken that resonance, so the values at this wavelength are only rough.", "Sunlight (AM1.5G) offers 59.9 mA/cm² above the band gap of 0.71 eV, of which a film 500 nm thick on a mirror, with no reflection at its front, absorbs 56.6. With only the radiative loss of a perfect absorber with that gap, a film's efficiency would be 22.8%. That is as uncertain as the absorption near the edge.", "The shift exceeds the gap that it corrects, so the strength of the absorption near the edge is uncertain. Where that absorption is strong, the index is uncertain too, even at long wavelengths. In a magnet one shift for all transitions is crude, and those within an ion's own shell, which colour many such crystals, are missing. Local fields would lower the index and the absorption most for light polarised perpendicular to its layers. In our tests on four layered semiconductors, that index less the one within the layers was 0.2 to 0.6 too high, so a large birefringence may be half the real one, and a small one many times too small or of the wrong sign.", "The remaining notes are on the crystal's structure and ground state.", "The crystal's relaxation moved far from the starting structure.", "In r²SCAN+rVV10, a gap as narrow as this crystal's is often half the real one, or less."]}, "run_times": {"this_property": ["HSE06 single point with band energies, 2 runs (18 atoms, 18 k-points, spin-polarised): 34 s (bands at 14 k-points) and 85 s (bands at 7 k-points) on 16 vCPUs.", "PBEsol+U single point (18 atoms, 8 k-points, spin-polarised): 5 s on 4 vCPUs (AMD EPYC).", "HSE06 single point (18 atoms, 18 k-points, spin-polarised): 63 s on 16 vCPUs (Intel Xeon).", "r²SCAN+rVV10 single point with independent-particle optics (18 atoms, 280 k-points, 140-point k-mesh for the optics, 160 bands, k·p interpolation between the k-points, spin-polarised): 2.0 min on 16 vCPUs (Intel Xeon).", "r²SCAN+rVV10 single point with independent-particle optics (18 atoms, 280 k-points, 1 k-point for the optics, 23 empty bands, spin-polarised): 2.0 min on 16 vCPUs (Intel Xeon).", "Together these used 1.9 vCPU-hours."]}}